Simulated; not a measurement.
{"formula": "KCu7S4", "space_group": "P1", "property": "orbital make-up of the electronic states", "method": {"name": "r²SCAN, with Löwdin's projections of the states", "program": "our DFT code", "known_error": "In our tests on 61 crystals, our DFT code and VASP agreed within 0.05 eV on a centre and 1 point on a share nine times in ten, but another choice of orbitals often changes a share by 10 to 60% of itself, and typically moves a centre by 0.1 eV, or by 0.3 for an early metal's d and 0.7 for a metal's p."}, "notes": ["Our DFT code projects the states on free atoms' orbitals, made orthogonal by Löwdin's method, and our own script averages over energy, so counts and shares are approximate.", "A shell's centre is the mean energy of the middle 80% of its filled states, over all its element's atoms, and its marks are the means around their 10% and 90% points. Its count includes its share of the bonds, so a formally empty shell has one too.", "Energies are from the valence-band top, and states are counted down to −12 eV, or −17 for K 3p and S 3p. A shell may have gaps between its marks, so its centre is a mean and needn't be a level. Weight in a distant band can pull a mark far out, and the centre too.", "The shares of the highest filled and the lowest empty state are means over any states that are degenerate with them. Those within 0.3 eV can differ, since a flatter band nearby can outweigh that state.", "The remaining notes are on the crystal's structure and ground state.", "r²SCAN puts Cu's and Ag's filled d levels too high, so such a compound's gap is typically 0.6 to 1.1 eV too narrow, and can close."], "caution": "Some of these results are doubtful; see the notes after them.", "values": {"filled_shells": {"K 3p": {"electrons_per_atom": 6.0, "centre_eV": -14.61, "lower_mark_eV": -14.9, "upper_mark_eV": -14.2}, "Cu 3d": {"electrons_per_atom": 9.8, "centre_eV": -2.65, "lower_mark_eV": -4.4, "upper_mark_eV": -1.4}, "S 3p": {"electrons_per_atom": 5.0, "centre_eV": -4.46, "lower_mark_eV": -6.6, "upper_mark_eV": -0.9}}, "shares_within_0.3_eV_of_the_valence_band_top_percent": {"Cu 3d": 50, "S 3p": 45, "the rest": 5}, "shares_within_0.3_eV_of_the_conduction_band_bottom_percent": {"S 3p": 27, "Cu 3d": 18, "the rest": 55}, "shares_of_the_highest_filled_state_percent": {"Cu 3d": 50, "S 3p": 46, "the rest": 4}, "shares_of_the_lowest_empty_state_percent": {"Cu 3d": 21, "S 3p": 21, "the rest": 58}}, "structure": {"cell": {"a": 3.857, "b": 7.337, "c": 7.327, "alpha": 85.09, "beta": 75.29, "gamma": 76.65}, "sites": [["K", "1a", 0, 0, 0], ["Cu", "1a", 0.3147, 0.4423, 0.0702], ["Cu", "1a", 0.2604, 0.928, 0.4939], ["Cu", "1a", 0.4451, 0.5897, 0.6234], ["Cu", "1a", 0.7191, 0.3784, 0.3155], ["Cu", "1a", 0.8452, 0.5816, 0.8636], ["Cu", "1a", 1.0092, 0.6569, 0.3751], ["Cu", "1a", 0.9993, 0.3208, 0.6039], ["S", "1a", 0.2808, 0.1945, 0.319], ["S", "1a", 0.4023, 0.321, 0.7891], ["S", "1a", 0.5675, 0.6652, 0.172], ["S", "1a", 0.7419, 0.8253, 0.6443]], "relaxed_in": "r²SCAN", "starting_structure": "a calculated one from the Materials Project"}, "ground_state": {"method": "r²SCAN", "program": "our DFT code", "energy_above_hull_meV_per_atom": 27, "magnetic_order": "none"}, "notes_on_the_results": {"notes": ["The highest energy at which K 3p holds most of the states is −14.47 eV, with no empty range between that and the next filled states.", "The rest of the states lies in shells that aren't named, such as most elements' outer s, or in no orbital, as between the atoms. At the conduction-band bottom it is so large that the named shells are a poor description. Most metals' empty p shells aren't projected on, so their neighbours' counts and shares take in part of that weight."]}, "run_times": {"this_property": ["Our DFT code, r²SCAN single point with density of states (12 atoms, 128 k-points, 960-point k-mesh for the density of states): 3.1 min on 16 vCPUs (Intel Xeon)."]}}